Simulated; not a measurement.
{"material": "amorphous SiO₂/largely crystalline HfO₂ with an oxide layer of Ga, at 3.6×10¹⁴ cations/cm²", "family": "thinner and thicker dipole layers between amorphous silica and largely crystalline hafnia", "design": {"dopant": "Ga", "codopant": null, "share": 50, "cations": 4}, "added_cations_1e14_per_cm2": {"Ga": 3.63}, "method": "Learned potentials made this structure. NEP89 quenched the two films, and PET-MAD relaxed them, and then, with every mass set to 25 u, melted the middle of the stack at 5000 K, held it at 3200 K for 4.5 ps, cooled it to 1400 K in 9 ps and then to 100 K, and relaxed it. r²SCAN at 500 eV (PAW, Γ point, dipole correction) then relaxed it for up to 12 steps, towards 0.12 eV/Å. Atoms tagged 0 stayed where the potentials put them, and those tagged 2 moved as one body. The undoped stacks' and crystalline oxides' values were calculated beforehand in the DFT code, with the same PAW files. A threshold shift is the vacuum step of a blank, which is the same stack with a layer of HfO₂, less this stack's. The blank's layer has as many cations as this one. What HSE06 adds to the blank is taken from a blank with eight. No cell was tested for whether bonds still join the silica to the hafnia.", "check_against_measurements": "At this dose the method failed its check. With La, Al and Y, mean shifts from the blank were 0.165 V off, where predicting no shift gives 0.166, though the three came out in the measured order. From the stack with no layer, which wasn't the check's zero, they were 0.05 V off. The measured values were interpolated or scaled from other doses, and the other elements and quantities are unchecked at this one. No measured shift was compared for Ga.", "limits": "There is no silicon channel, gate metal or fixed charge, and the layer was put at the interface by hand. The potentials have no explicit long-range electrostatics. PET-MAD's energies favour large dipoles more than r²SCAN's do, so it probably exaggerates differences between layers. The slab's free faces can set its gap. The melt's height is fixed by an assumed volume for each oxide, which the added thickness mostly repeats.", "note": "This is one small glass. Its step scatters from glass to glass by 0.6 to 1.2 V, depending on the layer, so only the mean of many is a prediction. A state's shares are as the DFT code divides it among the atoms, and another division would give other shares.", "zero_of_the_shifts": "The blank only adds HfO₂ to HfO₂, which should shift nothing, yet its vacuum step lies 0.21 ± 0.05 V from that of the stack with no layer, for an unknown cause. So the zero of these shifts is unsure by about that much, and those from the blank were mostly more negative than the measured ones.", "threshold_shift_of_all_cells_V": {"mean": 0.1, "standard_error": 0.074, "cells": 126, "mean_from_the_stack_with_no_layer": 0.311}, "r2SCAN": {"vacuum_step_hafnia_less_silica_eV": -1.677, "slab_gap_eV": 4.178, "highest_filled_state_shares": {"O": 0.94, "Si": 0.0, "Hf": 0.05, "Ga": 0.0}, "lowest_empty_state_shares": {"O": 0.4, "Si": 0.0, "Hf": 0.6, "Ga": 0.0}, "threshold_shift_V": 0.006, "largest_force_left_eV_per_angstrom": 1.104, "dopants": {"Ga": {"effective_coordination_number": 3.95, "oxygen_bond_angstrom": 1.867, "share_of_its_oxygens_on_Si": 0.5, "share_of_its_oxygens_on_Hf": 0.62}}, "Si_O_Si_bridges": 41, "oxygens_on_one_Si": 14, "O_O_bonds": 0}, "structure_from_the_learned_potentials": {"cell_angstrom": [10.5, 10.5, 27.0], "elements": "O Si O O O O O O O O O O O Si Si Si O O Si Si O O O O Si Si O Si Si O Si O Si O O O O Si O Si Si O O O Si O O O O O Si O O O O O O O Si O Si O Si O O Si Si Si Si O O O Hf O O Hf Hf O O O O O O O O O O O O Hf O O O Hf O Hf O O O O O O Hf O Hf O O Hf Hf Hf O O Hf O O O Hf Hf O O O O Hf O Hf Hf O Hf O Hf O Hf O O Hf Hf O O O Hf O O O Hf O O O Ga O Ga Ga O O Ga", "tags": "0110011100010000110011011111000110010011100000101001011000011110001100111112112222211121222111121121222111221121222211221121212211222112221112121111111111", "positions_angstrom": [[9.02, 7.674, 5.93], [8.777, 7.737, 11.793], [8.489, 6.089, 11.899], [6.569, 7.898, 8.54], [5.704, 0.952, 7.582], [3.92, 7.826, 13.592], [5.438, 9.493, 12.308], [2.697, 1.58, 9.706], [7.184, 9.766, 5.992], [5.627, 4.313, 5.364], [6.888, 3.154, 7.249], [10.421, 1.36, 12.295], [9.786, 10.264, 5.89], [10.114, 6.482, 6.268], [3.222, 9.884, 6.21], [6.782, 3.162, 5.62], [6.956, 6.341, 14.423], [1.589, 3.261, 13.492], [4.653, 4.762, 6.63], [9.652, 3.538, 5.904], [5.506, 5.56, 10.043], [0.471, 5.5, 12.112], [3.261, 10.345, 7.762], [5.928, 2.938, 9.575], [1.025, 6.989, 12.477], [2.478, 7.946, 9.629], [1.82, 9.446, 9.614], [1.275, 1.674, 13.12], [9.175, 4.836, 8.526], [6.327, 1.685, 5.13], [5.993, 0.391, 6.058], [6.903, 10.06, 10.044], [4.799, 1.737, 15.792], [0.166, 2.249, 5.763], [3.303, 5.57, 6.205], [8.955, 3.718, 12.579], [5.41, 5.811, 7.596], [2.508, 6.942, 6.622], [4.948, 1.068, 11.044], [5.398, 4.044, 10.669], [7.673, 8.904, 9.216], [2.224, 7.022, 8.215], [3.272, 8.268, 6.13], [9.987, 6.098, 7.86], [8.67, 9.215, 6.42], [1.891, 0.118, 5.589], [8.572, 8.052, 10.252], [4.352, 3.371, 7.466], [4.06, 8.064, 9.953], [10.084, 5.055, 5.458], [0.534, 0.724, 6.292], [9.698, 4.464, 10.038], [1.067, 7.062, 5.911], [2.606, 1.276, 12.26], [3.357, 5.056, 14.572], [8.748, 9.251, 8.042], [8.274, 3.358, 5.049], [9.363, 3.619, 7.488], [5.638, 2.512, 8.055], [3.901, 3.462, 11.069], [6.223, 0.144, 11.437], [1.398, 7.118, 14.054], [9.598, 4.817, 11.621], [4.597, 10.316, 5.49], [0.81, 0.624, 7.922], [6.348, 6.304, 8.795], [3.547, 1.858, 11.08], [2.665, 3.626, 14.66], [2.168, 0.381, 8.812], [7.698, 5.417, 8.79], [7.888, 8.635, 12.777], [2.082, 7.321, 11.214], [7.589, 7.243, 16.247], [7.045, 5.66, 17.318], [7.558, 8.448, 18.041], [2.098, 0.678, 21.519], [2.194, 9.813, 17.72], [7.242, 9.172, 15.262], [3.847, 7.076, 21.95], [3.847, 9.884, 21.891], [7.346, 9.885, 21.899], [7.349, 1.827, 21.949], [3.848, 4.634, 21.896], [9.253, 1.301, 17.358], [7.398, 3.351, 18.294], [3.988, 5.706, 17.203], [9.088, 4.681, 19.943], [1.765, 3.484, 16.061], [9.097, 7.402, 20.135], [9.097, 0.68, 21.521], [5.596, 9.929, 19.937], [9.048, 3.497, 16.135], [5.258, 7.652, 15.784], [7.534, 2.0, 16.404], [0.315, 3.8, 18.251], [2.098, 5.928, 21.523], [1.071, 0.99, 14.581], [3.713, 2.376, 14.792], [9.087, 9.929, 19.937], [7.02, 0.436, 17.669], [7.346, 4.636, 21.904], [5.597, 4.68, 19.942], [5.599, 0.679, 21.523], [5.859, 6.96, 12.185], [5.458, 4.523, 17.837], [9.419, 6.505, 17.047], [3.848, 1.824, 21.949], [0.349, 3.265, 20.423], [8.862, 9.631, 14.331], [2.185, 4.606, 17.765], [2.095, 4.676, 19.941], [9.928, 9.57, 16.07], [3.85, 8.514, 20.42], [2.099, 2.15, 20.131], [5.598, 7.401, 20.138], [2.095, 9.925, 19.936], [3.377, 6.908, 15.449], [0.251, 1.982, 16.131], [0.346, 9.884, 21.889], [0.349, 7.076, 21.949], [4.204, 0.666, 16.904], [9.236, 7.617, 14.797], [0.348, 8.513, 20.419], [2.218, 8.604, 16.121], [7.348, 3.27, 20.426], [8.965, 4.649, 17.759], [7.349, 7.078, 21.951], [3.849, 3.265, 20.423], [1.378, 1.03, 17.4], [8.986, 9.9, 17.869], [0.35, 1.825, 21.948], [9.096, 5.931, 21.526], [5.6, 2.152, 20.137], [5.613, 3.028, 16.5], [5.929, 8.175, 13.9], [5.599, 5.93, 21.527], [9.098, 2.153, 20.135], [0.347, 4.635, 21.894], [10.301, 8.062, 12.227], [0.361, 7.606, 15.976], [3.757, 3.437, 18.372], [2.098, 7.399, 20.134], [6.137, 1.162, 15.116], [7.347, 8.519, 20.423], [7.404, 0.866, 12.276], [3.977, 8.972, 18.33], [8.811, 1.272, 14.691], [6.818, 5.522, 12.799], [1.596, 6.158, 16.645], [4.318, 7.893, 11.729], [8.76, 1.935, 12.859], [0.379, 8.822, 18.258], [6.274, 4.011, 12.029], [5.404, 10.127, 17.974]]}, "structure_after_r2SCAN": {"cell_angstrom": [10.5, 10.5, 27.0], "elements": "O Si O O O O O O O O O O O Si Si Si O O Si Si O O O O Si Si O Si Si O Si O Si O O O O Si O Si Si O O O Si O O O O O Si O O O O O O O Si O Si O Si O O Si Si Si Si O O O Hf O O Hf Hf O O O O O O O O O O O O Hf O O O Hf O Hf O O O O O O Hf O Hf O O Hf Hf Hf O O Hf O O O Hf Hf O O O O Hf O Hf Hf O Hf O Hf O Hf O O Hf Hf O O O Hf O O O Hf O O O Ga O Ga Ga O O Ga", "tags": "0110011100010000110011011111000110010011100000101001011000011110001100111112112222211121222111121121222111221121222211221121212211222112221112121111111111", "positions_angstrom": [[9.02, 7.674, 5.93], [8.835, 7.705, 11.721], [8.644, 6.055, 11.902], [6.569, 7.898, 8.54], [5.704, 0.952, 7.582], [4.552, 7.656, 13.493], [5.606, 9.702, 12.259], [2.636, 1.674, 9.605], [7.184, 9.766, 5.992], [5.627, 4.313, 5.364], [6.888, 3.154, 7.249], [10.602, 1.287, 11.986], [9.786, 10.264, 5.89], [10.114, 6.482, 6.268], [3.222, 9.884, 6.21], [6.782, 3.162, 5.62], [6.991, 6.465, 14.27], [1.907, 3.08, 13.273], [4.653, 4.762, 6.63], [9.652, 3.538, 5.904], [5.478, 5.593, 10.056], [0.576, 5.379, 12.06], [3.261, 10.345, 7.762], [5.973, 2.995, 9.556], [1.154, 6.87, 12.285], [2.542, 7.949, 9.605], [1.884, 9.462, 9.636], [1.428, 1.552, 12.875], [9.175, 4.836, 8.526], [6.327, 1.685, 5.13], [5.993, 0.391, 6.058], [7.019, 10.03, 9.985], [5.071, 1.166, 15.367], [0.166, 2.249, 5.763], [3.303, 5.57, 6.205], [9.104, 3.6, 12.518], [5.41, 5.811, 7.596], [2.508, 6.942, 6.622], [4.914, 0.937, 10.62], [5.426, 4.059, 10.667], [7.727, 8.842, 9.198], [2.224, 7.022, 8.215], [3.272, 8.268, 6.13], [9.987, 6.098, 7.86], [8.67, 9.215, 6.42], [1.891, 0.118, 5.589], [8.703, 7.997, 10.173], [4.352, 3.371, 7.466], [4.117, 8.105, 9.98], [10.084, 5.055, 5.458], [0.534, 0.724, 6.292], [9.725, 4.435, 10.002], [1.067, 7.062, 5.911], [2.752, 1.043, 12.074], [3.84, 4.812, 14.238], [8.748, 9.251, 8.042], [8.274, 3.358, 5.049], [9.363, 3.619, 7.488], [5.638, 2.512, 8.055], [3.984, 3.369, 11.099], [6.27, 0.282, 11.209], [1.777, 7.006, 13.754], [9.682, 4.743, 11.592], [4.597, 10.316, 5.49], [0.81, 0.624, 7.922], [6.348, 6.304, 8.795], [3.593, 1.792, 10.911], [3.15, 3.372, 14.3], [2.168, 0.381, 8.812], [7.698, 5.417, 8.79], [8.22, 8.832, 12.721], [2.014, 7.17, 10.953], [8.128, 6.892, 15.895], [7.551, 5.152, 16.787], [8.065, 7.935, 17.748], [2.596, 0.156, 21.081], [2.69, 9.43, 17.358], [8.149, 8.991, 15.25], [4.345, 6.554, 21.513], [4.345, 9.361, 21.454], [7.844, 9.363, 21.462], [7.846, 1.305, 21.512], [4.345, 4.112, 21.459], [9.656, 0.799, 16.893], [7.846, 2.861, 17.864], [4.655, 5.314, 16.817], [9.585, 4.158, 19.505], [2.376, 3.158, 15.758], [9.594, 6.88, 19.698], [9.594, 0.158, 21.084], [6.094, 9.406, 19.5], [9.493, 2.991, 15.756], [5.776, 8.017, 15.827], [7.943, 1.362, 15.946], [0.824, 3.319, 17.761], [2.595, 5.406, 21.086], [1.14, 0.786, 14.294], [4.126, 2.029, 14.363], [9.584, 9.407, 19.5], [7.38, -0.08, 17.243], [7.843, 4.114, 21.467], [6.094, 4.158, 19.505], [6.096, 0.157, 21.085], [6.498, 7.334, 11.826], [6.024, 3.938, 17.392], [9.96, 6.01, 16.691], [4.345, 1.302, 21.512], [0.846, 2.743, 19.986], [9.713, 9.413, 14.019], [2.78, 4.279, 17.402], [2.593, 4.154, 19.503], [10.705, 9.19, 15.73], [4.347, 7.992, 19.983], [2.596, 1.628, 19.694], [6.095, 6.879, 19.7], [2.592, 9.403, 19.498], [4.016, 6.675, 15.261], [0.772, 1.79, 16.074], [0.843, 9.362, 21.451], [0.846, 6.554, 21.512], [4.469, 0.107, 16.463], [9.688, 7.224, 14.542], [0.846, 7.991, 19.982], [2.77, 8.234, 15.766], [7.845, 2.748, 19.989], [9.395, 4.197, 17.332], [7.847, 6.556, 21.514], [4.346, 2.743, 19.985], [1.786, 0.643, 17.223], [9.452, 9.401, 17.416], [0.847, 1.303, 21.511], [9.594, 5.408, 21.089], [6.098, 1.63, 19.7], [6.068, 2.344, 16.041], [6.41, 8.65, 13.912], [6.096, 5.407, 21.09], [9.595, 1.631, 19.698], [0.844, 4.112, 21.457], [10.419, 8.022, 12.186], [0.88, 7.2, 15.683], [4.274, 2.995, 17.915], [2.595, 6.877, 19.696], [6.267, 0.344, 14.661], [7.845, 7.997, 19.986], [7.301, 1.313, 11.846], [4.37, 8.423, 17.963], [8.886, 0.81, 14.14], [6.834, 5.71, 12.626], [2.261, 5.843, 16.31], [4.8, 8.032, 11.637], [8.896, 1.793, 12.502], [0.862, 8.292, 17.846], [6.299, 4.144, 12.02], [5.879, 9.299, 17.256]]}, "run_times": ["melt and quench of 2 cells with the learned potential PET-MAD, 64 runs (154 atoms): 1,950 to 4,652 s each on 4 vCPUs (AMD EPYC, Intel Xeon).", "r²SCAN relaxation, 128 runs (154 atoms): 86 to 663 s each on 16 vCPUs (AMD EPYC, Intel Xeon).", "HSE06 single point, 4 runs (154 atoms): 330 to 685 s each on 16 vCPUs (AMD EPYC, Intel Xeon)."]}